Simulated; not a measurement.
{"formula": "CdSc2S4", "space_group": "Fd-3m", "property": "relaxed structure and ground state", "method": {"name": "PBEsol", "program": "dft", "in_general": "The crystal is relaxed with density functional theory in a plane-wave PAW code, using PBEsol, a GGA functional, with spin. DFT starts from a learned potential's guess (PET-MAD or PET-OMat) where that lies near the starting structure, and from the starting structure too where the guess goes far. A few collinear magnetic orders are tried wherever a moment survives, and the relaxation keeps the starting symmetry unless such an order lowers it. All this is at 0 K, for perfectly ordered crystals, without zero-point energy, spin–orbit coupling, a Hubbard U or long-range dispersion forces."}, "structure": {"origin_choice": 2, "cell": {"a": 10.668}, "sites": [["Cd", "8a", 0.125, 0.125, 0.125], ["Sc", "16d", 0.5, 0.5, 0.5], ["S", "32e", 0.2601, 0.2601, 0.2601]], "relaxed_in": "PBEsol", "starting_structure": "a calculated one from the Materials Project", "before_relaxation": {"space_group": "Fd-3m", "origin_choice": 2, "cell": {"a": 10.79}, "sites": [["Cd", "8a", 0.125, 0.125, 0.125], ["Sc", "16d", 0.5, 0.5, 0.5], ["S", "32e", 0.2603, 0.2603, 0.2603]]}}, "values": {"volume_Å3_per_atom": 21.68, "density_g_per_cm3": 3.62, "formation_energy_eV_per_atom": -1.603, "band_gap_eV": 0.8, "least_direct_gap_eV": 0.8, "magnetic_order": "none"}, "notes_on_the_results": {"notes": ["Relaxed CdSc₂S₄: space group Fd-3m, 14 atoms in the primitive cell, 21.68 Å³ per atom, 3.62 g/cm³", "Neighbours: Cd has 4 S at 2.50 Å [CdS₄ tetrahedron]. Sc has 6 S at 2.56 Å [ScS₆ octahedron, angles 85 to 95°]. S has 1 Cd at 2.50 Å and 3 Sc at 2.56 Å. The shortest Sc–Sc distance is 3.77 Å.", "Formation energy: −1.603 eV per atom, from hcp Cd (space group P6_3/mmc), hcp Sc (space group P6_3/mmc) and orthorhombic S₈ (space group Fddd).", "Magnetism: no moments survive from a start with parallel spins.", "Band gap (PBEsol): 0.80 eV, direct, at Γ."]}, "run_times": {"this_calculation": ["PBEsol single point, 3 runs (14 atoms): from 6 s (3×3×3 k-mesh, spin-polarised) to 7 s (5×5×5 k-mesh) on 4 vCPUs (AMD EPYC), summing to 20 s.", "PBEsol relaxation (14 atoms, 4×4×4 k-mesh, 5 steps): 16 s on 4 vCPUs (AMD EPYC).", "PBEsol single point with band energies, 2 runs (14 atoms, 4×4×4 k-mesh): 7 s (bands at 2 k-points) and 10 s (bands at 32 k-points) on 4 vCPUs (AMD EPYC).", "Together these used 3.5 vCPU-minutes."]}}